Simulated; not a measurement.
{"formula": "K2PrZr(PO4)3", "space_group": "P2_13", "property": "effective masses", "method": {"name": "r²SCAN without spin–orbit coupling or phonons, as the bare bands' conductivity masses, averaged over each edge's carriers at 300 K", "program": "Our DFT code and BoltzTraP2 26.3.1"}, "notes": ["The distance to the next band is the least at one k-point, among the states within 0.1 eV of the edge.", "A density-of-states mass gives the effective density of states at 300 K, and can lie under the conductivity mass where a band isn't parabolic.", "Real 4f levels, which are left out, can lie within the gap, and then take the place of a band edge.", "The remaining notes are on the crystal's structure and ground state.", "Pr is calculated as trivalent, with its 4f electrons held in the core, so their moment and levels are left out. Its PAW file is pslibrary's, regenerated with an added f projector that was set by agreement with VASP.", "Pr's filled 4f level can really lie above the anions' bands, and narrow the gap greatly.", "The gap in r²SCAN is usually too narrow, unless a real 4f level lies inside it."], "caution": "Some of these results are doubtful; see the notes after them.", "structure": {"cell": {"a": 10.525}, "sites": [["K", "4a", 0.0742, 0.0742, 0.0742], ["K", "4a", 0.3054, 0.3054, 0.3054], ["Pr", "4a", 0.5748, 0.5748, 0.5748], ["Zr", "4a", 0.8541, 0.8541, 0.8541], ["P", "12b", 0.045, 0.7514, 0.1175], ["O", "12b", 0.0078, 0.4806, 0.7062], ["O", "12b", 0.0132, 0.1258, 0.3399], ["O", "12b", 0.0257, 0.855, 0.2167], ["O", "12b", 0.0864, 0.1883, 0.7368]], "relaxed_in": "r²SCAN", "starting_structure": "a calculated one from the Materials Project"}, "values": {"electron_mass_mₑ": 9.1, "electron_density_of_states_mass_mₑ": 13, "effective_density_of_conduction_states_at_300_K_per_cm3": 1.2e+21, "conduction_bottom_at": "X", "distance_to_the_next_conduction_band_eV": 0.0, "hole_mass_mₑ": 27, "hole_density_of_states_mass_mₑ": 20, "effective_density_of_valence_states_at_300_K_per_cm3": 2.2e+21, "valence_top_at": "X", "distance_to_the_next_valence_band_eV": 0.0}, "ground_state": {"method": "r²SCAN", "program": "our DFT code", "energy_above_hull_meV_per_atom": 25, "magnetic_order_without_4f_moments": "none"}, "notes_on_the_results": {"notes": ["Two bands meet at the conduction bottom, to within 5 meV.", "Two bands meet at the valence top, to within 5 meV."], "on_the_method": {"known_error": "We have no test on bands as narrow as its electrons' and holes', whose masses depend strongly on the functional, and whose real carriers often hop as small polarons."}}, "run_times": {"this_property": ["Our DFT code, r²SCAN single point with band energies, 6 runs (76 atoms, 3×3×3 k-mesh): from 12 s (bands at 2 k-points) to 18 min (bands at 320 k-points) on 16 vCPUs, summing to 35 min.", "BoltzTraP2, band interpolation and Boltzmann transport (76 atoms, 37 bands, 66 irreducible k-points): 5 s on 4 vCPUs (AMD EPYC).", "Together these used 9.4 vCPU-hours."]}}